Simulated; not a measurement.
{"material": "amorphous Hf₈₆Y₁₄ oxide", "family": "amorphous high-κ oxides", "design": {"base": "Hf", "second": "Y", "second_percent": 14, "third": null, "third_percent": 0, "fourth": null, "fourth_percent": 0, "nitrogen": 0}, "nominal_atomic_percent": {"Hf": 29.35, "O": 65.87, "Y": 4.78}, "method": "One cell of this glass, which learned potentials quenched from the melt and DFT then relaxed. One cell's values scatter about the glass's. Springs kept the hot anions from pairing. So fast a quench leaves more disorder than a real glass has, and the composition may really crystallise or unmix. VASP then calculated the cells in r²SCAN+rVV10 at one k-point, without spin. A cell counts as relaxed if no force is over 0.15 eV/Å. A learned potential proposes how the ions follow a strain or a field, and directions in which it slides are pinned. That can leave one cell's modulus a fifth too high. The moduli are Voigt's averages, an upper bound. Neighbours are counted within 1.32 times the cation's usual distance to its three nearest anions, and their means are over the cations. The mean bond length averages each kind of bond's median. The formation energy is from the elements' crystals and molecules, whose runs had their own cutoff and k-meshes, with no correction. The electrons' responses are plain r²SCAN's. The spectrum is of independent electrons on a finer mesh, with the empty bands raised by HSE06's shift. Tauc's line is fitted where α is 30,000 to 200,000 per cm, and no gap is given where it ends well below the cells' lowest transitions. The index is at 633 nm, from ε∞ in a finite field, with that spectrum's dispersion.", "check_against_measurements": {"summary": "Against measurements on dense films and bulk glasses of oxides and oxynitrides, this method's mean error, and its root-mean-square error in a change, were: density 1% low and 5% (45 cases); Young's modulus 18% low and 21% (29 cases); index 1% high and 3% (34 cases); dielectric constant κ 3% low and 37% (76 cases); Tauc gap 13% low and 23% (31 cases, and 1 with no value). Over amorphous materials of all sorts, they were 1% high and 2% for 50 bond lengths, and 1% high and 13% for 53 coordination numbers. No formation energy or thermal conductivity was compared.", "properties": {"density": {"bar": "met", "least_change_taken_as_resolved": "12%"}, "Young's modulus": {"bar": "missed, with an error in a change of 21% (23% among films), against a bar of 11% and 64% for predicting no change", "least_change_taken_as_resolved": "26%"}, "refractive index": {"bar": "missed, with an error in a change of 4.1% among films, against a bar of 3.5% and 19% for predicting no change", "least_change_taken_as_resolved": "7%"}, "dielectric constant κ": {"bar": "missed, with an error in a change of 37% (45% among films), against a bar of 15% and 90% for predicting no change", "least_change_taken_as_resolved": "57%"}, "Tauc gap": {"bar": "missed, with an error in a change of 23%, against a bar of 9% and 39% for predicting no change", "least_change_taken_as_resolved": "26%"}, "mean bond length": {"bar": "missed, with an error in a change of 2.7% among films, against a bar of 2% and 22% for predicting no change", "least_change_taken_as_resolved": "4%"}, "mean coordination number": {"bar": "missed, with an error in a change of 13% (15% among films), against a bar of 10% and 69% for predicting no change", "least_change_taken_as_resolved": "17%"}}}, "atoms_in_the_cell": {"Hf": 29, "O": 67, "Y": 6}, "density_g_per_cm3": 8.8, "youngs_modulus_gpa": 141.18, "mean_coordination": 6.486, "mean_bond_length_angstrom": 2.144, "formation_energy_ev_per_atom": -3.75, "static_dielectric_constant": 18.256, "refractive_index": 2.078, "tauc_gap_ev": 5.378, "bulk_modulus_gpa": 126.17, "shear_modulus_gpa": 53.742, "electronic_dielectric_constant": 4.193, "hse06_gap_between_levels_at_gamma_ev": 4.984, "failures": [], "structure_from_the_learned_potential": {"cubic_cell_side_angstrom": 10.876, "positions_angstrom": {"Hf": [[0.83, 9.601, 5.326], [9.517, 3.442, 9.808], [1.135, 6.211, 9.159], [1.439, 0.347, 2.698], [3.38, 6.152, 0.438], [3.786, 4.375, 7.887], [0.725, 5.877, 5.944], [6.687, 7.311, 3.033], [3.097, 4.572, 4.401], [6.666, 4.024, 0.314], [1.351, 2.771, 6.898], [3.884, 1.406, 4.819], [5.558, 6.258, 6.034], [9.13, 9.64, 2.77], [8.133, 9.299, 10.502], [3.983, 9.181, 4.452], [4.063, 9.335, 1.233], [2.371, 9.712, 8.093], [3.76, 3.117, 1.393], [9.817, 0.592, 7.882], [7.185, 3.196, 7.596], [8.731, 6.422, 8.824], [0.734, 3.825, 1.616], [9.354, 1.734, 1.491], [5.489, 8.536, 9.008], [1.86, 1.972, 10.106], [6.974, 0.65, 5.646], [8.83, 6.952, 5.529], [1.4, 7.207, 2.614]], "O": [[7.184, 7.63, 9.639], [9.628, 4.005, 1.173], [1.105, 3.949, 5.192], [2.657, 4.835, 2.283], [7.693, 6.96, 7.109], [2.08, 4.031, 0.024], [0.626, 10.361, 7.187], [10.548, 10.484, 3.986], [3.872, 1.96, 10.639], [8.146, 10.786, 1.272], [3.521, 5.602, 6.31], [2.058, 1.875, 1.451], [10.758, 7.799, 5.34], [5.008, 10.564, 5.465], [8.324, 8.077, 3.954], [10.583, 1.827, 6.263], [1.45, 6.855, 0.36], [6.822, 10.103, 9.241], [3.467, 2.768, 3.422], [2.717, 9.066, 6.15], [1.959, 6.354, 4.408], [6.017, 3.301, 9.398], [5.238, 7.648, 4.607], [4.223, 10.143, 8.646], [3.829, 10.872, 3.057], [10.845, 2.296, 0.128], [5.811, 1.796, 4.276], [2.869, 2.575, 8.358], [8.005, 2.45, 0.116], [3.406, 7.423, 2.066], [7.899, 8.196, 1.5], [5.314, 10.648, 0.492], [7.101, 5.53, 2.054], [3.357, 2.994, 6.008], [5.491, 9.01, 2.65], [10.565, 6.653, 7.662], [5.704, 4.561, 7.17], [9.657, 10.329, 9.621], [8.33, 2.404, 3.053], [1.596, 8.199, 9.008], [10.593, 10.86, 1.549], [7.661, 10.628, 3.906], [8.71, 4.484, 8.067], [0.288, 2.435, 8.639], [8.508, 10.726, 6.652], [10.588, 8.231, 2.037], [1.656, 0.043, 9.582], [7.246, 5.924, 4.711], [9.816, 5.246, 5.29], [4.987, 5.001, 4.28], [10.47, 5.279, 9.94], [0.116, 2.305, 2.902], [5.04, 7.579, 7.423], [6.045, 1.496, 7.289], [7.79, 2.724, 5.675], [3.212, 5.778, 9.238], [2.154, 9.904, 1.217], [9.631, 7.773, 10.242], [8.029, 5.212, 10.363], [1.988, 0.616, 4.811], [0.13, 5.6, 2.497], [8.55, 2.0, 8.57], [4.778, 4.763, 0.536], [4.384, 7.907, 10.622], [5.785, 2.769, 1.785], [1.464, 4.751, 7.608], [1.971, 9.027, 3.674]], "Y": [[6.23, 0.529, 2.387], [9.324, 6.272, 1.156], [5.443, 1.014, 9.426], [9.844, 3.009, 4.665], [6.709, 3.791, 3.725], [0.484, 9.29, 10.786]]}}, "structure_relaxed_by_dft": {"cubic_cell_side_angstrom": 10.857, "positions_angstrom": {"Hf": [[0.826, 9.6, 5.331], [9.499, 3.432, 9.777], [1.141, 6.174, 9.155], [1.436, 0.351, 2.698], [3.392, 6.148, 0.431], [3.757, 4.345, 7.85], [0.749, 5.872, 5.948], [6.672, 7.298, 3.032], [3.081, 4.568, 4.378], [6.663, 4.016, 0.32], [1.35, 2.72, 6.863], [3.889, 1.411, 4.812], [5.544, 6.255, 6.023], [9.117, 9.623, 2.775], [8.107, 9.292, 10.487], [3.968, 9.161, 4.45], [4.059, 9.318, 1.242], [2.363, 9.697, 8.089], [3.76, 3.107, 1.389], [9.787, 0.594, 7.88], [7.166, 3.202, 7.569], [8.712, 6.421, 8.817], [0.733, 3.822, 1.599], [9.345, 1.732, 1.481], [5.476, 8.532, 8.989], [1.861, 1.961, 10.086], [6.965, 0.644, 5.637], [8.822, 6.935, 5.529], [1.4, 7.205, 2.597]], "O": [[7.164, 7.619, 9.628], [9.598, 3.982, 1.175], [1.122, 3.94, 5.189], [2.649, 4.83, 2.268], [7.669, 6.946, 7.103], [2.077, 4.022, 0.003], [0.643, 10.399, 7.187], [10.53, 10.477, 3.984], [3.873, 1.943, 10.624], [8.14, 10.765, 1.269], [3.484, 5.606, 6.279], [2.056, 1.875, 1.438], [10.746, 7.793, 5.363], [5.012, 10.542, 5.452], [8.32, 8.054, 3.948], [10.521, 1.839, 6.249], [1.455, 6.839, 0.364], [6.822, 10.088, 9.204], [3.46, 2.758, 3.409], [2.707, 9.067, 6.145], [1.947, 6.354, 4.383], [6.009, 3.318, 9.374], [5.213, 7.621, 4.58], [4.214, 10.139, 8.635], [3.799, 10.856, 3.063], [10.829, 2.294, 0.123], [5.806, 1.791, 4.263], [2.865, 2.529, 8.332], [7.988, 2.438, 0.104], [3.416, 7.417, 2.072], [7.865, 8.184, 1.501], [5.335, 10.605, 0.481], [7.094, 5.51, 2.054], [3.369, 3.004, 6.001], [5.485, 9.021, 2.664], [10.546, 6.627, 7.656], [5.676, 4.55, 7.133], [9.642, 10.314, 9.606], [8.311, 2.395, 3.037], [1.592, 8.167, 8.981], [10.585, 10.842, 1.545], [7.652, 10.601, 3.903], [8.689, 4.48, 8.057], [0.281, 2.411, 8.616], [8.491, 10.683, 6.647], [10.561, 8.214, 2.036], [1.65, 0.029, 9.591], [7.228, 5.921, 4.71], [9.815, 5.238, 5.284], [4.974, 4.993, 4.262], [10.454, 5.258, 9.941], [0.128, 2.3, 2.89], [5.019, 7.586, 7.397], [6.031, 1.499, 7.268], [7.774, 2.72, 5.654], [3.221, 5.757, 9.22], [2.148, 9.877, 1.224], [9.61, 7.759, 10.227], [8.015, 5.212, 10.346], [1.981, 0.644, 4.845], [0.132, 5.59, 2.488], [8.512, 1.995, 8.554], [4.778, 4.755, 0.547], [4.377, 7.898, 10.603], [5.772, 2.751, 1.778], [1.472, 4.71, 7.605], [1.956, 9.032, 3.672]], "Y": [[6.229, 0.524, 2.382], [9.299, 6.262, 1.162], [5.455, 1.021, 9.41], [9.827, 3.023, 4.641], [6.696, 3.785, 3.727], [0.483, 9.264, 10.77]]}}, "run_times": ["melt and quench on the learned potential PET-MAD-S 1.6 (with VASP's single points, to correct its pressure), 2 runs (97 to 102 atoms): 10,647 to 11,599 s each on 4 vCPUs (AMD EPYC).", "r²SCAN+rVV10 relaxation in VASP, 6 runs (97 to 102 atoms): 313 to 555 s each on 16 vCPUs (AMD EPYC, Intel Xeon).", "r²SCAN response to a field in VASP, 4 runs (97 to 102 atoms): 929 to 1,906 s each on 16 vCPUs (AMD EPYC, Intel Xeon).", "r²SCAN+rVV10 force constants in VASP, 4 runs (97 to 102 atoms): 666 to 881 s each on 16 vCPUs (AMD EPYC).", "r²SCAN+rVV10 elastic constants in VASP, 5 runs (97 to 102 atoms): 774 to 1,457 s each on 16 vCPUs (AMD EPYC, Intel Xeon).", "HSE06 levels in VASP, 4 runs (97 to 102 atoms): 176 to 329 s each on 16 vCPUs (AMD EPYC, Intel Xeon).", "r²SCAN optical spectrum in VASP, 4 runs (97 to 102 atoms): 344 to 603 s each on 16 vCPUs (AMD EPYC, Intel Xeon).", "melt and quench on the learned potential PET-MAD-S 1.6, 4 runs (97 to 102 atoms): 3,846 to 8,044 s each on 4 vCPUs (AMD EPYC, Intel Xeon).", "r²SCAN+rVV10 elastic constants in VASP, with no result: 937 s on 16 vCPUs (AMD EPYC)."]}